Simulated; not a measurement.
{"material": "NiSn with Cu on 4 of 10 Ni sites and In on 5 of 10 Sn sites", "family": "alloyed compounds of solder joints and wire bonds", "design": {"compound": "NiSn", "pad_additive": "Cu", "pad_percent": 40, "solder_additive": "In", "solder_percent": 50}, "formula": "Ni6Cu4Sn5In5", "started_from": "a structure of the plain compound from a list of calculated crystals, which a learned potential may have relaxed", "space_group_of_that_start": "P6_3/mmc", "method": "r²SCAN, at 0 K, with the cell and atoms relaxed and without spin–orbit coupling", "check_against_measurements": {"summary": "For plain compounds the change of volume passed its check against diffraction, where differences between two missed by 1.6 percentage points (root mean square, 106 crystals), or 2.1 for those of Fe and Co (19). So did an additive's effect on it in alloys without Fe or Co, missing by 0.8 in 10 series. The heat was compared with calorimetry on 52 crystals, and on 11 additions, whose effects it missed by 3.7 kJ for each mole of atoms, against a bar of 2.5, and the energy above rivals is unchecked.", "properties": {"change of volume": {"bar": "missed, with an error in an additive's effect of 1.01 percentage points in alloys with Fe or Co, the only ones that missed, against a bar of 1 and 1.7 for predicting no change", "least_change_taken_as_resolved": "2.2 percentage points"}, "heat of reaction": {"bar": "missed, with an error in a change of 11 kJ for each mole of atoms, against a bar of 8 and 27 for predicting no change", "least_change_taken_as_resolved": "11.1 kJ/mol of atoms"}}}, "warnings": "The compound is in the lowest of the ordered structures that were tried, which isn't always the one that is known, and it may form only when hot or under pressure. Most measured compounds of Cu, Ni, Fe and Co give out more heat than is calculated, so a positive heat needn't mean that one doesn't form. The rivals are the elements and a list of binary compounds, calculated in the same way, with no solid solutions or ternary compounds. Phonons aren't tested.", "volume_change_on_forming_from_the_solid_elements_percent": -6.58, "heat_of_formation_kJ_per_mole_of_atoms": -11.51, "energy_above_its_rivals_kJ_per_mole_of_atoms": 5.9, "rivals_lowest_mixture_by_shares_of_the_atoms": {"Cu7In3": 0.286, "Ni3In7": 0.235, "Ni3Sn4": 0.143, "NiSn": 0.337}, "largest_move_of_an_atom_on_relaxing_angstrom": 0.13, "largest_strain_of_the_cells_shape_percent": 1.8, "passes_the_test_of_stability": false, "test_of_stability": "On relaxing, no atom moves by over 0.6 Å and the cell's shape strains by at most 12%. The crystal also lies at most 5 kJ for each mole of atoms above its rivals, or, if the compound without additives already lies above its own rivals, at most 5 kJ more than that.", "volume_cubic_angstrom_per_atom": 17.658, "density_g_per_cm3": 8.341, "structure_before_relaxing": {"cell_angstrom": [[6.4683, 0.0, 0.0], [0.0, 6.9408, 0.0], [-0.2618, -3.4704, 7.8641]], "symbols": ["Cu", "Ni", "In", "In", "Cu", "Ni", "Sn", "In", "Cu", "Ni", "Sn", "In", "Cu", "Ni", "In", "Sn", "Ni", "Ni", "Sn", "Sn"], "fractional_positions": [[0.8, 0.4, 0.8], [0.5, 0.5, 0.0], [0.45, 0.18333, 0.7], [0.15, 0.61667, 0.9], [0.6, 0.8, 0.6], [0.3, 0.9, 0.8], [0.25, 0.58333, 0.5], [0.95, 0.01667, 0.7], [0.4, 0.2, 0.4], [0.1, 0.3, 0.6], [0.05, 0.98333, 0.3], [0.75, 0.41667, 0.5], [0.0, 0.0, 0.0], [0.7, 0.1, 0.2], [0.65, 0.78333, 0.9], [0.35, 0.21667, 0.1], [0.2, 0.6, 0.2], [0.9, 0.7, 0.4], [0.85, 0.38333, 0.1], [0.55, 0.81667, 0.3]]}, "structure_after_relaxing": {"cell_angstrom": [[6.4305, -0.0044, 0.0985], [-0.0049, 6.983, -0.0049], [-0.1377, -3.497, 7.8651]], "symbols": ["Cu", "Ni", "In", "In", "Cu", "Ni", "Sn", "In", "Cu", "Ni", "Sn", "In", "Cu", "Ni", "In", "Sn", "Ni", "Ni", "Sn", "Sn"], "fractional_positions": [[0.80545, 0.39823, 0.80233], [0.51214, 0.50054, 0.00304], [0.43864, 0.19149, 0.70454], [0.16517, 0.61046, 0.90051], [0.59108, 0.80035, 0.59517], [0.30158, 0.90016, 0.80057], [0.23093, 0.59008, 0.5053], [0.95695, 0.01095, 0.69579], [0.39272, 0.20024, 0.39391], [0.09548, 0.29864, 0.5952], [0.0402, 0.97591, 0.3045], [0.75122, 0.41334, 0.49799], [0.00727, 0.00263, 0.0051], [0.70177, 0.10066, 0.19977], [0.6469, 0.78679, 0.90159], [0.3634, 0.21934, 0.09123], [0.2035, 0.59844, 0.20451], [0.89126, 0.69922, 0.39925], [0.85389, 0.3902, 0.10866], [0.55046, 0.81233, 0.29105]]}, "additives_sites": "One ordered arrangement, the lowest that the learned potential PET-MAD found on relaxing candidates. It also gave the starting volume.", "run_times": ["search of arrangements with the learned potential PET-MAD (20 atoms): 89 s on 16 vCPUs (Intel Xeon).", "r²SCAN relaxation of the cell, 2 runs (20 atoms): 1,154 to 1,796 s each on 16 vCPUs (AMD EPYC, Intel Xeon).", "r²SCAN bands in the DFT code (20 atoms): 136 s on 16 vCPUs (AMD EPYC)."]}